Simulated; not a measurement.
{"formula": "MnCoSb", "space_group": "Fm-3m", "property": "surface energy and work function", "of": {"face": "(1 0 0)", "terminations": ["4 Co, with Sb at 1.40 Å beneath it as cut", "Mn4Sb4, with 4 Co at 1.43 Å beneath it as cut"]}, "method": {"name": "r²SCAN on a slab", "program": "dft", "known_error": "In our r²SCAN tests on four faces of Fe and Ni, work functions were 0.25 to 1.0 eV too low, and Fe's mean surface energy matched measurement; other magnets' are untested."}, "notes": ["The slab was started in the crystal's magnetic order, and no other was tried at the face.", "The surface stress is rough: in our test on one face of a metal, it went from 0.8 to 1.9 N/m with the mesh and the thickness.", "The moments are sizes, for each element's outermost atoms, however deep those lie. Each is within a sphere whose radius is about 0.4 of its atom's shortest bond, so a change in that bond at the face changes the value by that alone.", "The slab's two sides differ, so its energy and stress are their means, and any pair of numbers is in the order of the terminations.", "The slab is bare and stoichiometric. A learned potential (PET-OMat) chose its cut and starting positions, from which r²SCAN relaxed it, with its middle held. A reconstruction may have been missed, and no other thickness was tried.", "The values leave out spin–orbit coupling.", "The remaining notes are on the crystal's structure and ground state.", "r²SCAN can give a metal moments that are too large, or that the real one lacks, and can choose the wrong order.", "r²SCAN's large moments on Mn made several metals' volumes over 5% too large in our tests."], "values": {"mean_surface_energy_J_per_m2": 1.33, "work_function_eV": [3.94, 4.03], "mean_tensile_surface_stress_averaged_over_directions_N_per_m": 0.8, "outer_atoms_move_out_from_slab_middle_A": [{"Co": -0.09}, {"Mn": {"least": -0.16, "greatest": 0.1}, "Sb": 0.03}], "moment_within_spheres_of_topmost_atoms_μB": [{"Co": 1.78, "Mn": 3.85}, {"Co": 1.07, "Mn": 4.01}], "their_moment_within_spheres_in_the_crystal_μB": [{"Co": 0.88, "Mn": 3.81}, {"Co": 0.88, "Mn": {"least": 3.27, "greatest": 3.91}}]}, "structure": {"cell": {"a": 11.673}, "sites": [["Mn", "4a", 0, 0, 0], ["Mn", "4b", 0.5, 0.5, 0.5], ["Mn", "24d", 0, 0.25, 0.25], ["Co", "32f", 0.1222, 0.1222, 0.1222], ["Sb", "8c", 0.25, 0.25, 0.25], ["Sb", "24e", 0.2579, 0, 0]], "relaxed_in": "r²SCAN", "starting_structure": "a calculated one from the Open Quantum Materials Database", "slab": {"atoms": 48, "thickness_A": 11.7, "surface_cell": {"a": 8.25, "b": 8.25, "gamma": 90.0}}}, "ground_state": {"method": "r²SCAN", "program": "dft", "energy_above_hull_meV_per_atom": 0, "magnetic_order": "ferrimagnetic"}, "notes_on_the_results": {"notes": ["The cut breaks 11.7 Co–Sb (2.56 Å), 11.7 Mn–Co (2.47 to 2.55 Å), 11.7 Mn–Sb (2.83 to 3.01 Å) and 5.9 Co–Co (2.85 Å) bonds per nm², for the two new faces together.", "Another cut of this face gives 1.36 J/m², as the mean of its two sides."]}, "run_times": {"this_property": ["The learned potential PET-OMat, first guess at the structure, which DFT may not use (24 atoms): 11 s on 4 vCPUs (Intel Xeon).", "The learned potential PET-OMat, screening and relaxations of candidate slabs, 3 runs (at most 96 atoms): from 75 s to 2.8 min (both of those: 1 face) on 16 vCPUs, summing to 6.0 min.", "r²SCAN relaxation in a fixed cell, 5 runs (spin-polarised, cell with vacuum): from 1.8 min (48 atoms, 25 k-points, 5 steps) to 7.6 min (72 atoms, 20 k-points, 6 steps) on 16 vCPUs (AMD EPYC), summing to 22 min.", "r²SCAN single point, 8 runs (spin-polarised): from 2.0 min (24 atoms, 490 k-points) to 4.5 min (72 atoms, 35 k-points, cell with vacuum) on 16 vCPUs (AMD EPYC), summing to 24 min.", "Together these used 14 vCPU-hours.", "These runs were for 5 cuts of its faces together."]}}